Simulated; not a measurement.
{"formula": "HfZrO4", "space_group": "P2_1", "property": "point defect", "of": {"defect": "Hf vacancy"}, "method": {"name": "r²SCAN supercell at one k-point, searched from several starting structures in PBEsol, corrected for its size, and set against HSE06's band edges, with the energies of the states that are stable or nearly so from a larger supercell of 192 atoms", "program": "VASP 6.6.1, with our DFT code for the band edges and the permittivity, and pydefect 0.10.1 for the correction", "known_error": "This sort of defect wasn't checked systematically, but donors' levels deeper than 0.1 eV were 0.4 eV from measured ones on average, and anion vacancies' 0.6 eV, and localised holes were up to 0.8 eV too deep; formation energies were 0.5 eV off for Schottky and Frenkel pairs, nearly all in halides, and a like calculation of neutral oxygen vacancies was 0.8 eV off; those tests had no larger supercell."}, "notes": ["Charges from +2 to −4 were calculated, in a supercell of 96 atoms whose images lie 10.5 Å apart. There, at one mean-value k-point, away from Γ, VASP relaxed 83 defect structures with PBEsol, and then, with r²SCAN, the best at each charge that the defect held. A relaxation stops, often at its first step in the second functional, once it is predicted to gain under 4 meV more in the first or 8 meV in the second, and that gain is counted. One that runs out of steps may have up to 50 meV left. The size correction (after Kumagai and Oba) uses a static permittivity of 20 to 26 by axis.", "The remaining notes are on the crystal's structure and ground state.", "The gap in r²SCAN is typically 20 to 30% too narrow, by our tests."], "caution": "Some of these results are doubtful; see the notes after them.", "values": {"host_band_gap_eV": 5.71, "stable_charges": [2, 1, 0, -1, -2, -3, -4], "further_charges_may_be_stable": true, "transition_levels": [{"charges": "+2/+1", "above_valence_band_eV": 0.28, "below_conduction_band_eV": 5.43}, {"charges": "+1/0", "above_valence_band_eV": 1.14, "below_conduction_band_eV": 4.57}, {"charges": "0/-1", "above_valence_band_eV": 1.51, "below_conduction_band_eV": 4.2}, {"charges": "-1/-2", "above_valence_band_eV": 1.71, "below_conduction_band_eV": 3.99}, {"charges": "-2/-3", "above_valence_band_eV": 1.81, "below_conduction_band_eV": 3.9}, {"charges": "-3/-4", "above_valence_band_eV": 1.85, "below_conduction_band_eV": 3.86, "kind": "hole localised at the defect"}], "formation_energy_with_fermi_level_at_valence_band_top_eV": {"+2": 5.35, "+1": 5.63, "0": 6.77, "-1": 8.28, "-2": 9.99, "-3": 11.8, "-4": 13.65}, "formation_energy_with_fermi_level_in_mid_gap_eV": 2.24, "growth_for_these_energies": {"favours_the_defect": "most", "chemical_potentials_from_elements_at_0_K_eV": {"Hf": -9.21}, "in_equilibrium_with": ["the phases into which the crystal would decompose, in its place", "O₂ gas at 1000 K and 1 bar", "solid HfO₂ from the Materials Project"]}, "opposite_growth": {"chemical_potentials_from_elements_at_0_K_eV": {"Hf": -0.57}, "in_equilibrium_with": ["the phases into which the crystal would decompose, in its place", "solid HfO₂ from the Materials Project", "solid ZrO₂ from the Materials Project", "solid ZrO (structure by analogy)"], "adds_to_formation_energy_eV": 8.63}, "unpaired_electrons": {"+2": 0, "+1": 1, "0": 0, "-1": 1, "-2": 0, "-3": 1, "-4": 0}, "capture_of_a_carrier": {"charge_before": -3, "captures": "electron", "zero_phonon_line_eV": 3.86, "relaxation_energy_eV": 1.51, "mean_phonon_energy_meV": 55, "huang_rhys_factor": 27.2, "classical_barrier_to_nonradiative_capture_eV": 0.91, "emission_peak_if_radiative_eV": 2.35, "emission_width_at_300_K_eV": 0.77}}, "structure": {"cell": {"a": 5.051, "b": 5.078, "c": 5.267, "beta": 90.03}, "sites": [["Hf", "2a", 0.2324, 0, 0.032], ["Zr", "2a", 0.2341, 0.5011, 0.4687], ["O", "2a", 0.0367, 0.2498, 0.7327], ["O", "2a", 0.0386, 0.7501, 0.7709], ["O", "2a", 0.428, 0.1387, 0.3662], ["O", "2a", 0.4338, 0.6433, 0.133]], "relaxed_in": "r²SCAN", "starting_structure": "an ordered model of a disordered alloy, made by putting other elements into a structure from the Materials Project or the Crystallography Open Database and relaxing it with the learned potential PET-OMat"}, "ground_state": {"method": "r²SCAN", "program": "our DFT code", "energy_above_hull_meV_per_atom": 19, "magnetic_order": "none"}, "notes_on_the_results": {"notes": ["Aligned by the mean electrostatic potential, HSE06's valence-band top lies 0.72 eV below r²SCAN's, and its conduction-band bottom 0.42 eV above r²SCAN's, whose gap is 4.57 eV with the supercell's settings. These values leave out spin–orbit coupling, which narrows the ground state's gap by 0.03 eV. Unless it is said below, a deep level stays put while those edges move, so its depth changes by that edge's shift.", "With r²SCAN, VASP also relaxed the states that are stable or nearly so in a larger supercell, of 192 atoms whose images lie 14.3 Å apart, and corrected them likewise. That changed their energies by +0.09 eV at +2, +0.07 eV at +1, +0.02 eV at 0, +0.02 eV at −1, +0.05 eV at −2, +0.05 eV at −3, +0.02 eV at −3 with the hole trapped and +0.09 eV at −4. The results include those changes, while the structures, the relaxation that follows a capture and any other state's energy are the first cell's. Counting from the valence-band top, the first cell alone gave (+2/+1) at 0.30 eV; (+1/0) at 1.19 eV; (0/−1) at 1.51 eV; (−1/−2) at 1.69 eV; (−2/−4) at 1.81 eV.", "At the level (−3/−4) the hole is localised on a single O (one with 1 Hf and 1 Zr neighbours). Its energy is taken from the orbital that it empties, in the distorted cell with that orbital filled, since r²SCAN would spread it out, and moves with the valence-band top from r²SCAN to HSE06.", "At a charge of −4, its 7 nearest O (at first 2.03 to 2.25 Å away) move by 0.1 to 0.4 Å outwards. At a charge of −2, its 7 nearest O (at first 2.03 to 2.25 Å away) move by up to 0.5 Å outwards and 0.3 Å inwards, and two O have formed a bond of 1.49 Å. At a charge of −1, with one unpaired electron and 87% of the atoms' spin on two O, one O atom nearby moves 1.0 Å, and then has 1 O at 1.36 Å. At a charge of 0, one O atom nearby moves 2.1 Å, into the empty site, and then has 2 O at 1.47 Å. At a charge of +1, with one unpaired electron and 80% of the atoms' spin on two O, one O atom nearby moves 1.9 Å, into the empty site, and then has 2 O at 1.33 to 1.41 Å. At a charge of −3 the defect has the localised hole. 68% of its orbital is on one O, with 16% on another O nearby. The first O's bond to Hf, of 1.97 Å, lengthens by 0.14 Å, and its bond to Zr, of 1.98 Å, lengthens by 0.15 Å. The O moves 0.23 Å relative to those neighbours.", "These energies put the crystal 19 meV per atom above its competing phases of other formulas, which is within the functional's error, so it is taken as level with them, which narrows the chemical potentials' range or fixes them.", "At a charge of −3 the defect can capture an electron from the conduction-band bottom, which frees 3.86 eV. The atoms then move, by 3.1 amu^½ Å in mass-weighted distance, and give 1.51 eV to phonons, so the emission peaks at 2.35 eV. Of that relaxation, 0.38 eV is the correction for the cell's size, mostly for the ions' polarisation beyond it. The motion and its forces are only those within the cell. By the forces that set off that motion, the phonons' mean energy is 55 meV, and so the Huang–Rhys factor is 27. That makes the band 0.68 eV wide at half its height in the cold, and 0.77 eV at 300 K. The two states' parabolas cross 0.91 eV up, which is the classical barrier to capture without light. Any error in HSE06's gap passes into these energies. Stiff modes rule the phonons' mean energy, so the Huang–Rhys factor is a lower bound. The electron is taken from its band's edge, though by this method it first traps itself in this crystal, by 0.38 eV, which would lower the zero-phonon line by as much. In our tests in GaN, this method's emission peaks were 0.15 to 0.9 eV too low.", "At a charge of −2 or above, the vacancy's holes can bond the anions around it in many ways. So further starting structures brought those anions together, or moved one towards the empty site. The most promising new structures, if any, were also relaxed in r²SCAN, and count where it finds them clearly lower. A still lower one isn't ruled out. That near the valence-band top, and at so high a charge, (+2/+1) may not lie in the gap at all, given the error of the correction for the cell's size.", "With the Fermi level at the valence-band top, Zr on Hf's site and a distant vacancy of Zr together cost 2.3 eV less, so there this vacancy may turn into such a pair. By this method a hole also traps itself in the perfect crystal, by 0.58 eV, so no more than the rest of its depth binds it to the defect.", "O₂ is taken as no richer than at 1000 K and 1 bar, and all else is at 0 K. With the Fermi level less than 2.29 eV below the conduction-band bottom its energy is below zero, so it would form until it had pushed the Fermi level back.", "The size correction reaches 2.0 eV in the first supercell, so the energy at a charge of −4 is less sure. The level (+2/+1) lies inside r²SCAN's own valence band, and would leave the gap if it moved with that edge to HSE06's. By this method, the last hole at a charge of +2 is bound hardly more deeply, if at all, than one that traps itself in the perfect crystal, which gains 0.58 eV with its self-interaction avoided. So it may belong or pass to the host, and that charge may not be stable. The charges −1, −2 and −3 are stable by 0.10 eV at most, which is within this method's error, so they may not all be stable. Its structure at a charge of +2 isn't described here, and may differ by bonds that are broken or made. Only the nearest neighbours are listed, so longer bonds may be left out. HSE06 often makes so wide a gap too narrow, by a few tenths of an eV or, in the widest, by over 2 eV, so levels may lie further from one edge or both than is given, and one just inside the true gap may be missed. The edges' error also passes into the formation energies of charged states, and of those with a shallow or localised carrier."]}, "run_times": {"this_property": ["Our DFT code, r²SCAN single point (12 atoms, 90 k-points): 17 s on 4 vCPUs (Intel Xeon Platinum 8488C).", "Our DFT code, HSE06 single point with band energies (12 atoms, 36 k-points, bands at 9 k-points): 2.0 min on 16 vCPUs (AMD EPYC).", "Our DFT code, r²SCAN single point with band energies (12 atoms, 128 k-points, bands at 4 k-points): 21 s on 4 vCPUs (Intel Xeon).", "Our DFT code, r²SCAN DFPT Γ-point phonons, permittivity and Born charges with their ground state (12 atoms, 90 k-points, further k-points of its own for the field's response): 1.8 min on 4 vCPUs (Intel Xeon 6975P-C).", "pydefect, finite-size charge corrections, 85 runs: 1 to 4 s each on 4 vCPUs, summing to 3.5 min.", "Its runs, timed or not, include those on the perfect crystal, and any on an element, but not those behind its hull of competing phases."]}}